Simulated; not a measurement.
{"formula": "K2Li2ZrO4", "space_group": "C2/m", "property": "refractive index and optical absorption", "method": {"name": "r²SCAN by independent particles, moved to HSE06's gap, without excitons, local fields, phonons or spin–orbit coupling", "program": "dft", "known_error": "In our tests on 54 crystals with direct gaps over 1.2 eV, it missed the refractive index measured below the gap by 3% on average, while Abbe numbers were about a quarter too high, and absorption near the edge was often only half the measured."}, "notes": ["Coordinates of k are in the reciprocal axes of the conventional cell.", "The remaining notes are on the crystal's structure and ground state.", "The gap in r²SCAN is typically 20 to 30% too narrow, by our tests."], "structure": {"cell": {"a": 12.031, "b": 3.292, "c": 6.265, "beta": 110.34}, "sites": [["K", "4i", 0.14, 0, 0.5624], ["Li", "4i", 0.3178, 0, 0.0172], ["Zr", "2a", 0, 0, 0], ["O", "4i", 0.1866, 0, 0.1373], ["O", "4i", 0.4834, 0, 0.209]], "relaxed_in": "r²SCAN", "starting_structure": "a calculated one from the Alexandria database"}, "values": {"refractive_index_at_long_wavelengths": 1.79, "electronic_permittivity": 3.19, "refractive_index_at_589_nm": 1.81, "refractive_index_at_589_nm_by_polarisation": {"along c": 1.77, "along b": 1.83, "perpendicular to the bc plane": 1.84}, "birefringence_at_long_wavelengths": 0.07, "birefringence_at_589_nm": 0.076, "abbe_number": 41, "onset_of_direct_absorption_at_1_per_μm_eV": 5.58, "onset_above_band_gap_eV": 0.25, "onset_of_direct_absorption_at_10_per_μm_eV": 6.26, "direct_absorption_at_589_nm_per_μm": 0, "efficiency_of_an_ideal_solar_cell_0.5_μm_thick_by_direct_absorption_percent": 0.0}, "ground_state": {"method": "r²SCAN", "program": "dft", "energy_above_hull_meV_per_atom": 1, "magnetic_order": "none"}, "notes_on_the_results": {"notes": ["Every transition is moved up by 1.05 eV, which makes the least direct gap 5.42 eV, as in HSE06. The band gap in HSE06 is 5.33 eV, and without phonons nothing is absorbed between the two.", "The transition across r²SCAN's least direct gap, at the zone-boundary point k = (1, 0, 0), is forbidden or nearly so: its Kane energy 2|p|²/m is under 0.01 eV. The first transition at that point whose mean Kane energy is 1 eV or more lies 0.91 eV higher.", "Some polarisation reaches 1 per μm at 5.51 eV, and at 6.31 eV all of them do, a spread of 0.80 eV. The first polarisation lies along b and the last perpendicular to the bc plane, 90° apart.", "Up to 12 eV, the mean ε₂, smoothed by 0.1 eV, has peaks of 4.1 at 7.2 eV, 3.6 at 8.9 eV and 4.4 at 9.9 eV.", "The onsets share the error of HSE06's gap. In our tests on crystals other than halides to which it gave 4 to 6 eV, HSE06 missed 14 measured band gaps by 0.4 eV on average, nearly always too narrow, and 28 edges of absorption by as much, either way."]}, "run_times": {"this_property": ["HSE06 single point with band energies (9 atoms, 48 k-points, bands at 5 k-points): 9 s on 16 vCPUs (Intel Xeon).", "r²SCAN single point with independent-particle optics (9 atoms, 144 k-points, 72-point k-mesh for the optics, 62 bands, k·p interpolation between the k-points): 46 s on 4 vCPUs (Intel Xeon).", "r²SCAN single point with independent-particle optics (9 atoms, 144 k-points, 1 k-point for the optics, 21 empty bands): 20 s on 4 vCPUs (Intel Xeon).", "Together these used 6.8 vCPU-minutes."]}}